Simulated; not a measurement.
{"formula": "Sr6Ru3O14", "space_group": "P3", "property": "band gap", "method": {"name": "HSE06, without phonons or spin–orbit coupling", "program": "dft", "known_error": "In our one test on a magnet of a 4d or 5d metal HSE06's gap was about 2 eV wider than the measured one, and in 44 magnetic insulators of 3d metals it missed by 0.7 eV on average."}, "notes": ["The least direct gap is taken within one spin.", "The remaining notes are on the crystal's structure and ground state.", "r²SCAN can choose the wrong magnetic order, or give one to a crystal that really has none."], "caution": "Some of these results are doubtful; see the notes after them.", "values": {"band_gap_eV": 1.14, "gap_type": "indirect", "valence_top_at": "M", "conduction_bottom_at": "A", "least_direct_gap_eV": 1.21, "least_direct_gap_at": "A"}, "structure": {"cell": {"a": 8.83, "c": 5.289}, "sites": [["Sr", "3d", 0.0058, 0.4467, 0], ["Sr", "3d", 0.2982, 0.2111, 0.4626], ["Ru", "1a", 0, 0, 0.0145], ["Ru", "1b", "1/3", "2/3", 0.5598], ["Ru", "1c", "2/3", "1/3", 0.6524], ["O", "1a", 0, 0, 0.6785], ["O", "1b", "1/3", "2/3", 0.224], ["O", "3d", 0.0636, 0.2077, 0.1753], ["O", "3d", 0.2004, 0.743, 0.7002], ["O", "3d", 0.4549, 0.2598, 0.8645], ["O", "3d", 0.5258, 0.1204, 0.4465]], "relaxed_in": "r²SCAN", "starting_structure": "a calculated one from the Alexandria database"}, "ground_state": {"method": "r²SCAN", "program": "dft", "energy_above_hull_meV_per_atom": 99, "band_gap_eV": 0.06, "magnetic_order": "ferrimagnetic", "kind_of_order_is_decided_in_this_method": false}, "notes_on_the_results": {"notes": ["Both edges belong to the spin of the negative moments.", "HSE06 can hold up moments and open a false gap in a compound of a 4d or 5d metal that is really a metal, as many ruthenates and molybdates are.", "The remaining notes are on the crystal's structure and ground state.", "The magnetic order is undecided, since the lowest states are too close to rank with confidence.", "A distortion to a lower symmetry strains the crystal by up to 0.4% and shifts atoms by up to 0.08 Å, which is averaged out in the structure that is given.", "The ground state leaves out spin–orbit coupling, which is strong on Ru, and can change or remove the moments, and with them the order and any gap."]}, "run_times": {"this_property": ["HSE06 single point with band energies (23 atoms, 24 k-points, bands at 2 k-points, spin-polarised): 2.1 min on 16 vCPUs (AMD EPYC)."]}}